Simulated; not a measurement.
{"film": "amorphous In–Zn oxide (In:Zn = 1:1)", "defect": "one added H", "method": "Plane-wave PAW DFT in VASP 6.6.1, with the potentials In_d, Ga_d_GW, Zn, O and H, at 450 eV, in a periodic amorphous cell of about 72 metal atoms, made self-consistent at the one k-point (¼, ¼, ¼). Each run begins with a rough one in PBEsol, which in a charged cell gives a BRMIX warning, as it starts from neutral atoms. Every run is a single point at a structure that r²SCAN relaxed in our DFT code, in a cell that a learned potential had quenched. A defect's structure is a minimum from a search about one site. It needn't be the lowest there, nor its charge the stable one. The cell has one defect for about 100 O, and a uniform background cancels any charge. Its O are matched to the perfect film's by the least movement, which also names any vacant site, and a distance from the defect is from the nearest of that site and its H. r²SCAN and LAK are meta-GGAs, and HSE06 is a screened hybrid. A shift is a core electron's binding energy, as XPS sees it, less its element's mean in the perfect cell. An initial-state shift has no hole, and is that of the depth of r²SCAN's 1s level, for the metals too. A shift with the hole comes from the cost in total energy of taking an electron from one atom's O 1s, In 3d, Ga 2p or Zn 2p shell and out of the cell, while the valence electrons relax, without spin, and the atoms and the other core electrons are held. That cost less the 1s level's depth is set against its mean over eight O, or two atoms of that metal, drawn at random from the perfect cell, and the difference is added to the initial-state shift. A defect's cell is aligned with the perfect one on the levels of the half of the atoms that lie furthest from the defect. The atoms described are any hydroxyl's O, the nearest metal to any H on metal and, where electrons are trapped, the nearby metal or pair of metals whose spheres gain most s electrons in r²SCAN. Beside an H, those must also match the metals that hold the electrons in our DFT code. If that leaves no O or no metal, the most changed one is added, which is that within 4 Å whose 1s level the defect moves most, up or down. In, Ga and Zn count as bonded to O within 2.65, 2.35 and 2.5 Å, and to H within 2.45, 2.2 and 2.25, and H to O within 1.3.", "film's_making": "The film is modelled by 7 cubic, periodic and stoichiometric cells of 162 atoms, with no surface and no hydrogen of their own. A learned potential cooled each from a melt, at 10 K/ps from 1,900 to 700 K, at no pressure. 5 more of this film's cells were dropped for beginning to crystallise. r²SCAN relaxed the cells to zero pressure, though a cube keeps a shear stress of about 1 GPa, and aged them: it put a vacancy (neutral, and +2) or a proton at each O, or a hydride beside each metal atom, relaxed, undid that and relaxed again, and kept any form that was over 0.04 eV lower with no O–O or metal–metal bond. A wider search can still find lower ones. A sputtered or ALD film isn't made so, and its structure may differ.", "known_errors": "An initial-state shift can have the wrong sign beside a defect: in our first 450 or so defects, r²SCAN's hole added 0.4 to 1.0 eV at a hydroxyl, and took 0.3 to 1.0 eV from a metal with trapped electrons, 0.2 ± 0.1 from a hydride's metal and 0.1 ± 0.2 from an O beside a vacancy. Beside a charged defect that was alone, with no free carriers, the shifts would be roughly 0.2 eV higher for each positive charge and lower for each negative one, which can be 100% of them, and that isn't added. The few drawn atoms leave the zero of the shifts with a hole unsure by about 0.04 eV, or 8% of a shift of 0.5 eV. In five defects' cells, a cutoff of 600 eV or four k-points moved r²SCAN's shifts by at most 0.01 eV, or 2% of their mean size. Between gases, such shifts were within about 5% of those of PySCF with all electrons, though each metal had only two or three gases. No larger cell was tried, and no second code has repeated a film.", "lab_check": "Against hydroxyls' measured O 1s shifts in eight crystalline hydroxides and oxyhydroxides, r²SCAN's were 14% (0.16 eV) off on average, mostly too small, which passes our bar of 25%. LAK's and HSE06's were 12% off. In amorphous InGaZnO₄, ZnGa₂O₄ and ZnAl₂O₄, seven separations of O 1s from a metal's line, less the same in that metal's own oxide, were 92% (0.23 eV) off in r²SCAN, which misses that bar, though the sources themselves scatter by 0.1 to 0.3 eV. The shifts of metal–metal bonds in GaSe and InSe had the right sign and were 33% too small, but are too few for a test. No shift at a vacancy or a hydride was checked.", "series": "XPS shifts: added H atoms in amorphous In–Zn oxide (In:Zn = 1:1)", "cell": {"name": "cell 2, site 135", "atoms_with_no_defect": "In36 Zn36 O90", "side_Å": 12.77, "film's_density_g/cm³": 6.32}, "charge": "−1", "hydrogen_is": "a hydroxyl", "atoms_within_4_Å_of_the_defect_or_described_below,_by_their_numbers_in_this_cell,_xyz_in_Å": "H 162: 0.00 0.00 0.00; O 130: -0.22 0.36 -0.94; O 132: 0.05 -0.42 1.43; Zn 38: -0.66 -1.08 -2.19; Zn 47: -1.40 2.03 -0.89; Zn 71: 1.28 1.25 -1.99; In 6: -1.71 0.47 2.11; Zn 65: 1.54 0.15 2.59; Zn 63: 0.22 -2.22 2.23; O 88: 2.85 0.00 -1.48; O 140: -2.38 2.15 0.75; O 135: -3.12 -0.61 0.90; O 138: -1.72 -2.60 -1.44; O 102: -0.07 2.80 -2.06; O 109: 2.99 -0.65 1.69; O 89: 0.92 -2.01 -2.85; Zn 57: -1.21 -3.52 0.14; O 80: -1.50 -2.93 1.93; O 122: 1.87 3.33 0.39; O 81: -2.19 -0.34 -3.15; Zn 51: 2.81 -1.86 -2.05; In 34: -3.47 -1.56 -1.06; In 8: -1.02 2.31 4.19", "about_this_form": ["In r²SCAN this form's highest filled level lies over the conduction edge or within 0.3 eV of it, so in a larger cell the band may take its electrons.", "Its H is bonded as at charge +1, and metals nearby trap the two further electrons. Except in Ga-rich films with no In, such forms nearly always lie over their site's form at +1 in HSE06, even with the Fermi level at the conduction edge.", "The film doesn't go back once this defect is undone, so its changes include a lasting rearrangement."], "atoms": [{"line": "O 1s of atom 130", "is": "a hydroxyl's O", "neighbours_(and_how_many_O_each_metal_has)": "Zn at 1.96 Å (4 O), Zn at 2.03 Å (5 O), Zn at 2.04 Å (4 O); H at 1.031 Å", "from_the_defect_Å": 1.03, "in_the_perfect_film": "Zn at 1.97 Å (4 O), In at 2.07 Å (5 O), Zn at 2.10 Å (5 O), Zn at 2.11 Å (5 O)", "moved_from_there_Å": 0.33, "initial-state_shift_in_r²SCAN_eV": 0.23, "of_which_the_change_from_the_perfect_film_eV": 0.23, "shift_with_the_hole_eV": {"r²SCAN": 0.92, "LAK": 0.96, "HSE06": 0.86}}, {"line": "In 3d of atom 6", "is": "a metal with a share of the trapped electrons", "neighbours": "O at 2.08, 2.15, 2.26 and 2.31 Å; nearest metal In at 2.87 Å", "from_the_defect_Å": 2.76, "in_the_perfect_film": "O at 2.01, 2.07, 2.10, 2.24 and 2.35 Å; nearest metal Zn at 2.99 Å", "moved_from_there_Å": 1.23, "s_electrons_gained_in_r²SCAN": 0.13, "initial-state_shift_in_r²SCAN_eV": 0.15, "of_which_the_change_from_the_perfect_film_eV": 0.1, "shift_with_the_hole_eV": {"r²SCAN": -0.82, "LAK": -0.9, "HSE06": -1.05}}, {"line": "In 3d of atom 8", "is": "a metal with a share of the trapped electrons", "neighbours": "O at 2.17, 2.20, 2.21, 2.21 and 2.37 Å; nearest metal In at 2.87 Å", "from_the_defect_Å": 4.89, "in_the_perfect_film": "O at 2.12, 2.13, 2.16, 2.20, 2.24 and 2.35 Å; nearest metal Zn at 2.99 Å", "moved_from_there_Å": 0.26, "s_electrons_gained_in_r²SCAN": 0.07, "initial-state_shift_in_r²SCAN_eV": 0.05, "of_which_the_change_from_the_perfect_film_eV": 0.31, "shift_with_the_hole_eV": {"r²SCAN": -0.71, "LAK": -0.77, "HSE06": -0.92}}], "other_atoms_within_4_Å": {"columns": "the atom (and its neighbours), its distance from the defect in Å, its initial-state shift in r²SCAN, and the change in that from the perfect film, in eV", "rows": ["O 132 (InZn2, was In3Zn) 1.49 -0.53 -0.32", "Zn 38 (4 O) 2.53 -0.18 -0.14", "Zn 47 (4 O, was 5 O) 2.62 0.22 0.45", "Zn 71 (5 O) 2.68 -0.02 -0.24", "Zn 65 (4 O) 3.02 -0.16 -0.33", "Zn 63 (4 O) 3.16 -0.18 -0.19", "O 88 (In2Zn2) 3.21 0.09 -0.14", "O 140 (In3Zn) 3.29 0.18 0.23", "O 135 (In4) 3.31 -0.03 -0.19", "O 138 (InZn3) 3.43 0.11 0.03", "O 102 (InZn3) 3.48 -0.45 -0.03", "O 109 (InZn2) 3.49 -0.54 -0.39", "O 89 (InZn3) 3.61 -0.08 -0.05", "Zn 57 (4 O) 3.73 0.08 0.02", "O 80 (InZn3, was In2Zn2) 3.82 -0.42 -0.55", "O 122 (InZn2) 3.84 -0.67 -0.14", "O 81 (In2Zn, was In2Zn2) 3.86 -0.54 -0.24", "Zn 51 (4 O) 3.95 0.24 -0.03", "In 34 (5 O) 3.95 0.20 0.09"]}, "initial-state_shifts_in_r²SCAN_of_the_cell's_89_O_other_than_a_hydroxyl's": {"mean_change_from_the_perfect_film_of_the_11_within_4_Å_eV": -0.16, "greatest_eV": {"here": 0.64, "at_the_same_sites_in_the_perfect_film": 0.64}, "number_over_+0.8_eV": {"here": 0, "at_the_same_sites_in_the_perfect_film": 0}}, "rough_addition_to_the_shifts_beside_the_defect_if_it_were_alone,_with_no_background_or_free_carriers,_as_a_point_charge_in_the_film's_calculated_static_permittivity_eV": -0.18, "mean_seconds_for_one_hole_on_16_vCPUs,_with_the_last_two_starting_from_r²SCAN's_orbitals": {"the start in PBEsol": 239, "r²SCAN": 508, "LAK": 609, "HSE06": 2367}, "run_times": ["r²SCAN ground state, with core levels and field gradients, in VASP, 2 runs (162 to 163 atoms): 531 to 1,083 s each on 16 vCPUs (AMD EPYC).", "single points with a core hole in r²SCAN, then LAK, then HSE06, in VASP, 3 runs (163 atoms): 3,428 to 4,022 s each on 16 vCPUs (AMD EPYC, Intel Xeon).", "LAK ground state, with core levels and field gradients, in VASP (163 atoms): 530 s on 16 vCPUs (Intel Xeon).", "HSE06 ground state, with core levels and field gradients, in VASP (163 atoms): 3,954 s on 16 vCPUs (Intel Xeon)."]}